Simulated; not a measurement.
{"formula": "TaMo", "space_group": "Cmmm", "property": "optical response and colour of a metal", "method": {"name": "r²SCAN", "program": "dft", "known_error": "In our tests on 21 metals, its reflectance near 633 nm missed the measured one by 4 percentage points in the median, but by 19 to 28 in copper, TiN and AuAl₂, and in an earlier test by 38 in VN."}, "notes": ["The spectrum is that of independent particles, without local fields or spin–orbit coupling. The free electrons' damping isn't calculated, but taken as 0.1 eV. The transitions between bands are smeared by 0.1 eV, and their lifetimes, which would smooth peaks and dips, are left out.", "A reflectance is a flat surface's at normal incidence, and the colour is that of its mirror reflection in daylight. They and ε are means over polarisations. The film is free-standing and has that mean ε, and the sunlight is AM1.5G. The sphere is far smaller than the wavelength, and a value for a range is a mean over photon energy.", "The lowest plasmon is taken as the first energy at which ε₁ rises through zero with an ε₂ under 2, or under 5 if that zero is sharp. The strongest peak of energy loss can lie far higher. Over 8 eV ε₁ often grazes zero, so the plasmon can be many eV wide, and another zero could have counted. Its energy hasn't been tested against measurement."], "values": {"unscreened_plasma_energy_of_free_electrons_eV": 7.89, "least_unscreened_plasma_energy_over_polarisations_eV": 7.59, "polarisation_of_plasmon_and_onset": "none, as they are those of the mean ε", "lowest_plasmon_eV": 10.75, "interband_onset_eV": null, "reflectance_percent": {"450 nm": 60, "550 nm": 59, "633 nm": 59, "650 nm": 60}, "permittivity_at_633_nm": {"ε1": -2.8, "ε2": 25}, "interband_ε2": {"0.5 eV": 40, "0.75 eV": 32, "1 eV": 28, "1.25 eV": 26, "1.5 eV": 27, "2 eV": 24, "3 eV": 18, "5 eV": 18}, "plasmonic_quality_−ε1/ε2_at_633_nm": 0.11, "colour_CIELAB": {"L*": 81, "a*": -1, "b*": -1, "C*": 1}, "sunlight_absorbed_by_an_opaque_piece_percent": 33, "daylight_through_a_10_nm_film_percent": 16, "width_of_hyperbolic_range_eV": 0.0, "absorption_of_a_small_sphere_in_water_um2_per_um3": {"400 to 700 nm": 11, "700 to 1350 nm": 4.2}, "mean_interband_ε2_from_800_to_2500_nm": 30}, "structure": {"cell": {"a": 3.221, "b": 4.661, "c": 4.447}, "sites": [["Ta", "2a", 0, 0, 0], ["Mo", "2c", 0.5, 0, 0.5]], "relaxed_in": "r²SCAN", "starting_structure": "a calculated one from the Materials Project"}, "ground_state": {"method": "r²SCAN", "program": "dft", "energy_above_hull_meV_per_atom": 94, "magnetic_order": "none"}, "notes_on_the_results": {"notes": ["The free electrons' plasma energy is 7.89 eV (7.9 along a, 8.2 along b and 7.6 along c). The mean ε₁ first rises through zero at 4.03 eV, but with an ε₂ of 14 that is too damped to count as a plasmon. The lowest zero that is sharp, or has little loss, is the plasmon at 10.75 eV.", "Up to 8 eV, the mean ε₂ of the transitions between bands has a local peak of 20 at 5.2 eV. It is already over 1 at 0.3 eV, the lowest energy that is looked at, so no onset is given. A clear window, in which it stays under 1 just above the plasmon, is looked for only where the plasmon lies under 5 eV.", "At 633 nm, depending on the polarisation, it reflects 60% along a, 54% along b and 62% along c, a contrast of 8 points.", "The absorption of a small sphere of it in water has no strong, clear peak between 0.5 and 5 eV, but rises to 30 μm² per μm³ by 5 eV. The sphere's plasmon needs ε₁ near −3.5 and a small ε₂.", "From 4.50 eV to 5.12 eV, ε₁ is negative for one polarisation and positive for another, and that is the widest of several such stretches. But to count as hyperbolic it has to be larger in size than ε₂ in both, and no such range is 0.05 eV wide. Within that stretch it comes nearest at 4.69 eV, where ε is −2.2 + 17i along a, 2.1 + 16i along b and 1.1 + 22i along c.", "The remaining notes are on the crystal's structure and ground state.", "The crystal lies 94 meV per atom above another structure of this formula, one from OQMD in space group Pm-3m."]}, "run_times": {"this_property": ["r²SCAN single point with independent-particle optics (2 atoms, 2,048 k-points, 35 bands, k·p interpolation between the k-points): 47 s on 4 vCPUs (AMD EPYC)."]}}